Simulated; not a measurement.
{"formula": "RbV2SbO8", "space_group": "C2/m", "property": "Mössbauer parameters", "of": {"nucleus": "121Sb"}, "method": {"name": "r²SCAN", "program": "dft", "known_error": "In our tests its isomer shifts missed 16 measured ones by 0.5 mm/s on average, and its quadrupole couplings missed 83 measured ones of various elements, three of them Sb's, by 10% in the median."}, "notes": ["The parameters are for atoms at rest. Velocities are for the γ ray of 37.13 keV. The coupling is eQVzz, for the ground level's tabulated quadrupole moment Q of −543 mb (Stone, IAEA, INDC(NDS)-0833, 2021).", "The isomer shift is against InSb, from the density at the nucleus by a straight line that is fitted to the measured shifts of 16 sites. In our tests that line put InSb itself at +0.47 mm/s, and not at zero. How well it ranks similar crystals hasn't been tested.", "Spin–orbit coupling is left out, which can move the gradients at and beside Sb. In our tests it moved some heavy elements' by next to nothing, and Bi's in Bi₂Se₃ by over half.", "The remaining notes are on the crystal's structure and ground state.", "In a chromate or an alkali metal's vanadate, the gap in r²SCAN can be too wide, as four were by 15 to 23% in our tests."], "values": {"sites": {"Sb": {"isomer_shift_mm_per_s": 8.92, "quadrupole_coupling_mm_per_s": 0.87, "Vzz_1e21_V_per_m2": -1.99, "asymmetry": 0.73, "Vzz_axis": "along b"}}}, "structure": {"cell": {"a": 8.816, "b": 5.634, "c": 8.119, "beta": 94.5}, "sites": [["Rb", "2a", 0, 0, 0], ["V", "4i", 0.3728, 0, 0.6957], ["Sb", "2c", 0, 0, 0.5], ["O", "4i", 0.2224, 0, 0.5472], ["O", "4i", 0.3189, 0, 0.8805], ["O", "8j", 0.0177, 0.242, 0.3275]], "relaxed_in": "r²SCAN", "starting_structure": "a guess, made by putting other elements into another crystal's structure, and relaxing or resizing it with learned potentials"}, "ground_state": {"method": "r²SCAN", "program": "dft", "energy_above_hull_meV_per_atom": 0, "magnetic_order": "none"}, "notes_on_the_results": {"notes": ["By Löwdin's projections, Sb's valence shell holds 0.94 s and 1.72 p electrons, of which the p orbital along the axis of Vzz holds 0.58 electrons, and the two across it 0.57 each on average. These counts move charge from anions to cations, so they compare only between sites with like neighbours, and to about 0.03 electron. In our tests an imbalance of under 0.2 electron followed the gradient poorly. In a few test crystals an s electron was worth about −19 mm/s of shift, and a p electron +1."]}, "run_times": {"this_property": ["r²SCAN single point with electric field gradients (12 atoms, 196 k-points): 26 s on 4 vCPUs (Intel Xeon).", "r²SCAN single point (12 atoms, 196 k-points): 45 s on 4 vCPUs (Intel Xeon).", "Together these used 4.7 vCPU-minutes."]}}